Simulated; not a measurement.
{"formula": "LiNiPO4", "space_group": "Pnma", "property": "relaxed structure and ground state", "method": {"name": "PBE", "program": "dft", "in_general": "The crystal is relaxed with density functional theory in a plane-wave PAW code, using PBE, a GGA functional, with spin. DFT starts from a learned potential's guess (PET-MAD or PET-OMat) where that lies near the starting structure, and from the starting structure too where the guess goes far. A few collinear magnetic orders are tried wherever a moment survives, and the relaxation keeps the starting symmetry unless such an order lowers it. All this is at 0 K, for perfectly ordered crystals, without zero-point energy, spin–orbit coupling, a Hubbard U or long-range dispersion forces."}, "structure": {"cell": {"a": 10.113, "b": 5.92, "c": 4.722}, "sites": [["Li", "4a", 0, 0, 0], ["Ni", "4c", 0.2253, 0.25, 0.4875], ["P", "4c", 0.4053, 0.25, 0.9203], ["O", "4c", 0.0485, 0.25, 0.7014], ["O", "4c", 0.4016, 0.25, 0.2457], ["O", "8d", 0.1667, 0.5419, 0.2782]], "relaxed_in": "PBE", "starting_structure": "a measured one from the Crystallography Open Database", "before_relaxation": {"space_group": "Pnma", "cell": {"a": 10.032, "b": 5.854, "c": 4.677}, "sites": [["Li", "4a", 0, 0, 0], ["Ni", "4c", 0.2244, 0.25, 0.4825], ["P", "4c", 0.4057, 0.25, 0.9167], ["O", "4c", 0.0508, 0.25, 0.6978], ["O", "4c", 0.3992, 0.25, 0.2427], ["O", "8d", 0.1668, 0.5439, 0.2783]]}}, "values": {"volume_Å3_per_atom": 10.1, "density_g_per_cm3": 3.77, "formation_energy_eV_per_atom": -1.85, "band_gap_eV": 1.44, "least_direct_gap_eV": 1.49, "magnetic_order": "antiferromagnetic", "net_spin_moment_μB_per_formula_unit": 0.0, "largest_atomic_spin_moment_μB": 1.56}, "measured": ["Measured at an unlisted temperature: a = 10.032 Å, b = 5.854 Å and c = 4.677 Å (Abrahams and Easson, Acta Crystallographica C, 1993; COD 2001689). The relaxed volume is 2.9% larger. In the measured cell, the relaxed fractional coordinates put every atom within 0.03 Å of its measured place."], "notes_on_the_results": {"notes": ["Relaxed LiNiPO₄: space group Pnma, 28 atoms in the primitive cell, 10.10 Å³ per atom, 3.77 g/cm³", "Neighbours: Li has 6 O (2 at 2.10 and 4 at 2.15 Å) [LiO₆ octahedron, angles 72 to 108°]. Ni has 6 O at 2.05 to 2.14 Å [NiO₆ octahedron, angles 70 to 113°]. P has 4 O (1 at 1.54, 1 at 1.56 and 2 at 1.58 Å). O1 has 1 P at 1.56 Å, 1 Ni at 2.05 Å and 2 Li at 2.10 Å. O2 has 1 P at 1.54 Å, 1 Ni at 2.12 Å and 2 Li at 2.15 Å. O3 has 1 P at 1.58 Å, 2 Ni at 2.08 and 2.14 Å and 1 Li at 2.15 Å. The shortest Li–Li distance is 2.96 Å, Li–Ni 3.15 Å and Ni–Ni 3.82 Å.", "Formation energy: −1.850 eV per atom, from bcc Li (space group Im-3m), ferromagnetic fcc Ni (space group Fm-3m), black P (space group Cmce; measured enthalpies usually start from red P or else from white P, which lies higher) and O₂ molecules.", "Magnetism: antiferromagnetic, with no net moment. Spins are opposed in all of the Ni–Ni pairs at 3.82 Å and in none at 4.72 Å. The spins form alternating (010) layers, 3.0 Å apart. The moments within atomic spheres, whose radii are about 0.4 of each atom's shortest bond and so grow with it, are Ni ±1.56, O1 ±0.04, O2 ±0.04 μB.", "This is the lowest state found from 14 collinear starts. On the structure relaxed from parallel spins, rougher runs with fewer k-points give the states these energies in meV per Ni, by the share of Ni–Ni pairs that are opposed: this order (all at 3.82 Å, none at 4.72 Å and none at 5.53 Å), −30; half at 3.82 Å, none at 4.72 Å and none at 5.53 Å, −21; half at 3.82 Å, all at 4.72 Å and all at 5.53 Å, −21; half at 3.82 Å, none at 4.72 Å and half at 5.53 Å, −21; parallel, 0. With each relaxed and with the full k-points, this state lies 30 meV per Ni below parallel spins. The list leaves out further states, from −21 up.", "Band gap (PBE): 1.44 eV, indirect, from Γ to the zone-boundary point k = (0, 0.5, 0.5). The least direct gap is 1.49 eV, at the zone-boundary point k = (0, 0.5, 0.5). Here k is in the reciprocal axes of the conventional cell."]}, "run_times": {"this_calculation": ["The learned potential PET-OMat, first guess at the structure, which DFT may not use (28 atoms): 10 s on 4 vCPUs (AMD EPYC).", "PBE single point, 15 runs: from 6 s (28 atoms, 24 k-points, light settings) to 24 s (56 atoms, 12 k-points, spin-polarised, light settings) on 4 vCPUs, summing to 3.4 min.", "PBE single point, 6 runs (spin-polarised): from 6 s (56 atoms, 15 k-points, light settings) to 15 s (28 atoms, 144 k-points) on 16 vCPUs (AMD EPYC), summing to 53 s.", "PBE relaxation, 2 runs (28 atoms, 36 k-points, spin-polarised): 10 s (8 steps) and 11 s (7 steps) on 16 vCPUs.", "PBE single point with band energies, 3 runs (28 atoms, 144 k-points, spin-polarised): from 17 s (bands at 10 k-points) to 47 s (bands at 72 k-points) on 16 vCPUs, summing to 99 s.", "Together these used 60 vCPU-minutes."]}}